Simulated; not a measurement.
{"film": "amorphous InGaZnO₄ of low density (4.75 g/cm³)", "defect": "one added H", "series": "Added H atoms in amorphous InGaZnO₄ of low density (4.75 g/cm³), from site to site", "method": "Plane-wave PAW DFT in our DFT code, at the one k-point (¼, ¼, ¼) and at the film's own fixed lattice. r²SCAN found the structures, with the middle of a smooth cutoff at 330 eV in the searches and then at 540 eV. HSE06, DD-PBE0 and HISS are single points at those structures, at 510 eV. DD-PBE0 has 1/ε∞ = 0.337 of exact exchange, by the film's calculated ε∞, and HISS is a double range-separated hybrid. An even number of electrons was relaxed without spin, and then tested for a lower magnetic state in r²SCAN, but in the hybrids only at saddles with a narrow gap. \"HSE06, relaxed\" is no single point, but has each structure converged again in HSE06. At each charge DFT relaxed starting structures about the site, and for a full shell that stayed there a learned potential proposed more. The lowest form at the site was taken, which needn't be the lowest in the cell. Where hops were searched, it then settled, step by step, into any lower minimum that it reaches with its electrons kept, either over less than 0.2 eV or, if that minimum is no hop away, by a way no higher than its lowest hop. Values are for the settled form unless they say otherwise. H was searched throughout one sphere, of radius 3.5 Å about an O, so its forms lie at different places. At +1 it's a hydroxyl. At −1 it was searched as H⁻ on metal, and separately as a hydroxyl beside two electrons that metals trap within 4.2 Å of the H, and a level takes the lower of those in each method unless it says otherwise. That second search mostly began by drawing two metals together as the O between them made way. It had no learned potential, hops or settling, so how fast its form arises is unknown, and charge 0 wasn't started from it. A hop moves an O or H by over 1.5 Å to another site, or changes what an H is bonded to. It keeps any trapped electrons at every minimum and saddle on its way, and in r²SCAN has a barrier back of at least 0.15 eV. Its barrier is r²SCAN's highest saddle over the start, with no zero-point energy or correction for images. Where it has several, those within 0.1 eV of that one were tested too, and some lower ones, as where its prefactor is large. Its rate adds the waiting time over any of them that lengthens the wait by a quarter or more in some method. An untested one may still be the slowest. A rate is along that one way, and counts no time in any minimum but the start. A hop's end may fall further. A single hop may be undone, so these aren't the activation energies of diffusion. Climbing-image nudged elastic bands (NEBs) ran towards the likeliest neighbouring minima. A saddle was sought at each hump, and any that converged was relaxed down both sides, until saddles, or NEBs with no hump, joined the two ends, or a few rounds had run. The lowest hops found are given, with each sort of end in turn. Rates are from harmonic transition-state theory with quantum modes and no thermal expansion, times Skodje and Truhlar's tunnelling factor for a parabolic barrier. A prefactor is one saddle's rate divided by exp(−barrier/kT), so it includes the zero-point energy, which the barrier leaves out. Every method's rate has r²SCAN's prefactor, in which any other mode within 15 cm⁻¹ of zero counts as 15. The modes are the whole cell's, at the lower cutoff. Structures and charges are r²SCAN's. In, Ga and Zn count as bonded to O within 2.65, 2.35 and 2.5 Å, and to H within 2.45, 2.2 and 2.25. A bond to O is broken or made if it passes that by 0.15 Å on both sides. Coordinates are in Å from the O, the vacant site, the H or the middle of two H.", "film's_making": "The film is modelled by 8 cubic, periodic and stoichiometric cells of 168 atoms, with no surface and no hydrogen of their own. A learned potential cooled each from a melt, at 10 K/ps from 1,900 to 700 K, in a swollen box that it then released, which left it less dense, with wider voids. r²SCAN relaxed the cells to zero pressure, though a cube keeps a shear stress of about 1 GPa, and aged them: it put a vacancy (neutral, and +2) or a proton at each O, or a hydride beside each metal atom, relaxed, undid that and relaxed again, and kept any form that was over 0.04 eV lower with no O–O or metal–metal bond. A wider search can still find lower ones. A sputtered or ALD film isn't made so, and its structure may differ.", "known_errors": "At 34 sites r²SCAN's search was repeated with twice the effort and another seed. Of their 50 lowest barriers, 37 stayed within 0.05 eV. The rest moved by a median of 24%, and three several-fold, mostly as the defect began in another form. At the full cutoff and with opposite finite differences, 12 hops' r²SCAN prefactors moved by 0.08 of a decade (root mean square; 20%), but the harmonic approximation itself wasn't tested. Converged again in cells eight times as large, in r²SCAN at the lower cutoff, 61 barriers moved by 0.10 eV (root mean square; 12% of their mean), and most where the defect rearranges the film widely. Nine more had saddles whose filled level lay over r²SCAN's conduction edge or within 0.3 eV of it, and at least four of those ionised. Even with their electrons kept at the defect, the nine fell by 25% on average (17% in HSE06 at those structures), and two by over 75%. At the same structures, 31 r²SCAN barriers differed in VASP by 0.05 eV (root mean square; 6%). Against the RPA at the same structures, 36 barriers of defects with H were on average 12% lower in r²SCAN, and 7 to 8% in HSE06 and DD-PBE0, while HISS's scattered by 12%. For 24 of bare vacancies, the root mean square difference was 5% in HSE06 and DD-PBE0, 10% in r²SCAN and 14% in HISS. ", "lab_check": "We found no measurement of single hops in a film, or of H⁻'s, so only H⁺'s long-range diffusion was tested. For H⁺ in crystalline In₂O₃, HSE06's diffusivity at 450 °C was 6 times the measured one, within our bar of 30 times, but its activation energy was 44% (0.21 eV) too high, which misses our bar of 25%. In amorphous InGaZnO₄, HSE06's diffusivity (a geometric mean of eight cells) was off from four measured ones by a factor of 12 (from the logarithms' root mean square), within the bar of 30, being about 12 times too low at 100 °C and 19 times too high at 400. Its activation energy was 54% (0.44 eV) over the slope through those four, which misses the bar of 25%, and the other methods' were 46 to 68% over. The search was widened after the first comparison, in which HSE06 had a factor of 14 and 61%. The four are from one study, by way of a later paper's figure, of films rich in H whose ratio we took to be 1:1:1, and don't lie on one line: deuterium's slope up to 200 °C is 0.89 eV, and H's from 300 °C is 1.29. In crystalline ZnO, where we set no bar as measured slopes disagree, HSE06's diffusivity at 300 °C was about 85 times two measured ones, which traps may lower. Models of films' anneals and transistors' drift that were built on like calculations have missed their tests against measurements.", "cell": {"atoms": "In24 Ga24 Zn24 O96", "side_Å": 13.84, "film's_density_g/cm³": 4.75}, "site": "cell 6, site 102, an O that was chosen at random, apart from its cell's others", "charges": [{"charge": "+1", "start": {"hydrogen_is": "a hydroxyl", "hydrogen": [{"nearest_O_Å": 0.965, "next_O_Å": 2.89, "between_those_O_Å": 3.05, "nearest_O's_metals": "In at 2.13 Å (5 O), In at 2.14 Å (6 O)", "Bader_charge_e": 0.59}]}, "search": "10 relaxations at neighbouring places, 33 NEBs and 38 saddles", "hops": [{"hop": "the proton moves to another O", "saddles_on_the_way": 2, "at_the_highest": "a rearrangement on the way", "H_moves_Å": [4.88], "film's_change": {"furthest_move": "Zn by 1.46 Å", "move_over_0.5_Å": "1 Zn and 1 O", "bonds_broken": "2 In–O and 2 Zn–O", "bonds_made": "1 Zn–O"}, "saddle": {"its_unstable_mode_moves_most": "Zn", "hydrogen": [{"nearest_O_Å": 1.0, "next_O_Å": 1.67, "between_those_O_Å": 2.62, "nearest_O's_metals": "Zn at 1.91 Å (4 O), In at 2.12 Å (6 O), Zn at 2.32 Å (4 O)", "Bader_charge_e": 0.6}], "atoms_within_3.5_Å_of_the_moving_H_xyz": "H 0.00 0.00 0.00; O -0.87 0.39 -0.29; O 1.28 -1.07 0.01; Zn -0.73 -1.88 -0.75; Zn -1.16 1.48 1.25; In 1.63 -0.07 -1.73; O 0.62 1.90 1.93; In -1.63 0.58 -2.27; O -0.34 -1.27 -2.53; O -1.38 0.17 2.75; O -2.08 -2.33 0.36; O 0.53 1.35 -2.81; In 2.93 -0.44 1.23; Zn 2.13 2.41 0.73; O 3.01 1.22 -0.69; Zn 0.44 0.26 3.36; Zn -2.32 -1.39 2.22", "imaginary_wavenumber_cm⁻¹": 59}, "end": {"hydrogen_is": "a hydroxyl", "hydrogen": [{"nearest_O_Å": 0.966, "next_O_Å": 2.48, "between_those_O_Å": 3.4, "nearest_O's_metals": "Ga at 1.90 Å (5 O), In at 2.20 Å (5 O)", "Bader_charge_e": 0.58}]}, "end_over_the_start_eV": {"r²SCAN": 0.27, "HSE06": 0.23, "DD-PBE0": 0.23, "HISS": 0.19, "HSE06, relaxed": 0.21}, "barrier_eV": {"r²SCAN": 1.09, "HSE06": 1.05, "DD-PBE0": 1.07, "HISS": 1.08, "HSE06, relaxed": 1.04}, "barrier's_range_across_methods": {"eV": 0.05, "percent_of_their_mean": 5}, "zero-point_change_eV": -0.01, "rates": {"100 °C": {"prefactor_THz": 7.3, "log10_of_the_rate_per_second": {"r²SCAN": -1.9, "HSE06": -1.3, "DD-PBE0": -1.6, "HISS": -1.8, "HSE06, relaxed": -1.2}, "range_in_decades": 0.7, "H's_rate_over_D's": 1.1}, "250 °C": {"prefactor_THz": 6.6, "log10_of_the_rate_per_second": {"r²SCAN": 2.3, "HSE06": 2.7, "DD-PBE0": 2.5, "HISS": 2.4, "HSE06, relaxed": 2.8}, "range_in_decades": 0.5, "H's_rate_over_D's": 1.1}, "400 °C": {"prefactor_THz": 6.1, "log10_of_the_rate_per_second": {"r²SCAN": 4.6, "HSE06": 4.9, "DD-PBE0": 4.7, "HISS": 4.7, "HSE06, relaxed": 5.0}, "range_in_decades": 0.4, "H's_rate_over_D's": 1.1}}}, {"hop": "the proton moves to another O", "saddles_on_the_way": 2, "H_moves_Å": [3.57], "film's_change": {"furthest_move": "Zn by 1.59 Å", "move_over_0.5_Å": "1 Zn, 3 O and 1 In", "bonds_broken": "2 In–O and 2 Zn–O", "bonds_made": "1 Ga–O and 1 Zn–O"}, "saddle": {"its_unstable_mode_moves_most": "H", "hydrogen": [{"nearest_O_Å": 1.166, "next_O_Å": 1.26, "between_those_O_Å": 2.39, "nearest_O's_metals": "In at 2.04 Å (5 O), In at 2.05 Å (4 O)", "Bader_charge_e": 0.6}], "atoms_within_3.5_Å_of_the_moving_H_xyz": "H 0.00 0.00 0.00; O -0.47 -1.04 0.25; O 0.15 1.24 -0.17; In -1.88 -0.54 -1.15; In 0.34 -0.88 2.12; Zn -0.80 2.09 1.27; Ga 1.69 1.87 -0.89; O 2.29 -0.79 1.44; O -0.51 -0.78 -2.74; O 0.70 1.16 2.77; O 2.32 0.52 -1.99; Zn 3.03 -0.97 -0.30", "imaginary_wavenumber_cm⁻¹": 439}, "end": {"hydrogen_is": "a hydroxyl", "hydrogen": [{"nearest_O_Å": 1.011, "next_O_Å": 1.65, "between_those_O_Å": 2.65, "nearest_O's_metals": "Ga at 1.93 Å (4 O), Zn at 2.12 Å (5 O), In at 2.59 Å (6 O)", "Bader_charge_e": 0.59}]}, "end_over_the_start_eV": {"r²SCAN": 0.68, "HSE06": 0.6, "DD-PBE0": 0.6, "HISS": 0.6, "HSE06, relaxed": 0.59}, "barrier_eV": {"r²SCAN": 1.15, "HSE06": 1.09, "DD-PBE0": 1.11, "HISS": 1.13, "HSE06, relaxed": 1.08}, "barrier's_range_across_methods": {"eV": 0.07, "percent_of_their_mean": 6}, "zero-point_change_eV": -0.09, "rates": {"100 °C": {"prefactor_THz": 150.0, "log10_of_the_rate_per_second": {"r²SCAN": -1.4, "HSE06": -0.6, "DD-PBE0": -0.8, "HISS": -1.1, "HSE06, relaxed": -0.5}, "range_in_decades": 0.9, "H's_rate_over_D's": 3.2}, "250 °C": {"prefactor_THz": 65.0, "log10_of_the_rate_per_second": {"r²SCAN": 2.7, "HSE06": 3.3, "DD-PBE0": 3.2, "HISS": 2.9, "HSE06, relaxed": 3.4}, "range_in_decades": 0.7, "H's_rate_over_D's": 2.4}, "400 °C": {"prefactor_THz": 40.0, "log10_of_the_rate_per_second": {"r²SCAN": 5.0, "HSE06": 5.4, "DD-PBE0": 5.3, "HISS": 5.1, "HSE06, relaxed": 5.5}, "range_in_decades": 0.5, "H's_rate_over_D's": 2.1}}}, {"hop": "the proton moves to another O", "saddles_on_the_way": 2, "H_moves_Å": [3.12], "film's_change": {"furthest_move": "In by 1.55 Å", "move_over_0.5_Å": "2 In, 2 Zn and 3 O", "bonds_broken": "3 In–O and 2 Zn–O", "bonds_made": "1 In–O, 2 Ga–O and 1 Zn–O"}, "saddle": {"its_unstable_mode_moves_most": "H", "hydrogen": [{"nearest_O_Å": 1.243, "next_O_Å": 1.26, "between_those_O_Å": 2.49, "nearest_O's_metals": "Zn at 2.10 Å (4 O), In at 2.22 Å (5 O), In at 2.22 Å (5 O)", "Bader_charge_e": 0.62}], "atoms_within_3.5_Å_of_the_moving_H_xyz": "H 0.00 0.00 0.00; O -0.47 -0.02 1.15; O 0.37 0.29 -1.17; In -1.00 2.08 0.68; Zn -2.45 -0.70 1.10; In 2.25 -0.18 -1.81; O 1.02 2.35 1.38; O -2.78 -0.45 -0.85; In 0.95 0.42 2.81; In -0.45 1.54 -2.72; O -1.63 2.50 -1.27; O -2.93 1.41 1.22", "imaginary_wavenumber_cm⁻¹": 1181}, "end": {"hydrogen_is": "a hydroxyl", "hydrogen": [{"nearest_O_Å": 0.977, "next_O_Å": 2.15, "between_those_O_Å": 3.12, "nearest_O's_metals": "In at 2.05 Å (5 O), In at 2.18 Å (6 O)", "Bader_charge_e": 0.62}]}, "end_over_the_start_eV": {"r²SCAN": 0.78, "HSE06": 0.74, "DD-PBE0": 0.72, "HISS": 0.69, "HSE06, relaxed": 0.71}, "barrier_eV": {"r²SCAN": 1.19, "HSE06": 1.22, "DD-PBE0": 1.26, "HISS": 1.3, "HSE06, relaxed": 1.2}, "barrier's_range_across_methods": {"eV": 0.11, "percent_of_their_mean": 9}, "zero-point_change_eV": -0.13, "rates": {"100 °C": {"prefactor_THz": 1700.0, "log10_of_the_rate_per_second": {"r²SCAN": -0.8, "HSE06": -1.2, "DD-PBE0": -1.7, "HISS": -2.3, "HSE06, relaxed": -1.0}, "range_in_decades": 1.5, "H's_rate_over_D's": 6.8}, "250 °C": {"prefactor_THz": 320.0, "log10_of_the_rate_per_second": {"r²SCAN": 3.1, "HSE06": 2.8, "DD-PBE0": 2.4, "HISS": 2.0, "HSE06, relaxed": 2.9}, "range_in_decades": 1.0, "H's_rate_over_D's": 3.7}, "400 °C": {"prefactor_THz": 150.0, "log10_of_the_rate_per_second": {"r²SCAN": 5.3, "HSE06": 5.1, "DD-PBE0": 4.8, "HISS": 4.5, "HSE06, relaxed": 5.1}, "range_in_decades": 0.8, "H's_rate_over_D's": 2.7}}}]}, {"charge": "−1", "start": {"hydrogen_is": "H on metal", "hydrogen": [{"nearest_O_Å": 2.735, "its_metals": "Ga at 1.55 Å (3 O)", "Bader_charge_e": -0.39}]}, "search": "22 relaxations at neighbouring places, 16 NEBs and 18 saddles", "ionising": "It can give electrons to the conduction band, as it becomes a hydroxyl. In r²SCAN the lowest such way found has its top 1.18 eV over the start. That is only an upper bound, and has no rate, since the band lies well over its true edge at this k-point.", "hops": [{"hop": "H moves among the metals", "saddles_on_the_way": 1, "H_moves_Å": [3.63], "film's_change": {"furthest_move": "O by 2.15 Å", "move_over_0.5_Å": "7 O, 2 In and 1 Ga", "bonds_broken": "2 In–O, 1 Ga–O and 1 Zn–O", "bonds_made": "3 Ga–O and 1 Zn–O"}, "saddle": {"its_unstable_mode_moves_most": "H", "hydrogen": [{"nearest_O_Å": 2.412, "its_metals": "Ga at 1.90 Å (4 O), In at 2.05 Å (5 O)", "Bader_charge_e": -0.49}], "atoms_within_3.5_Å_of_the_moving_H_xyz": "H 0.00 0.00 0.00; Ga 0.98 0.35 1.59; In -1.42 -0.68 -1.30; O -1.01 2.01 -0.87; O 2.09 -0.96 0.77; O -0.91 -2.41 -0.08; O 1.29 2.10 0.97; O -0.45 -0.45 2.60; O -2.74 -0.04 0.27; Zn 0.87 2.50 -0.90; In 1.09 -2.56 -0.35; Ga -2.15 1.72 0.57; In -2.04 -1.62 1.55; O 1.92 1.29 -2.02; In 3.06 0.02 -0.88; O -0.25 -0.79 -3.10; O 2.37 -1.75 -1.88", "imaginary_wavenumber_cm⁻¹": 90}, "end": {"hydrogen_is": "H on metal", "hydrogen": [{"nearest_O_Å": 2.45, "its_metals": "In at 1.84 Å (5 O), In at 2.10 Å (5 O)", "Bader_charge_e": -0.45}]}, "end_over_the_start_eV": {"r²SCAN": 0.85, "HSE06": 0.95, "DD-PBE0": 1.0, "HISS": 1.11}, "barrier_eV": {"r²SCAN": 1.03, "HSE06": 1.14, "DD-PBE0": 1.22, "HISS": 1.36}, "barrier's_range_across_methods": {"eV": 0.33, "percent_of_their_mean": 28}, "zero-point_change_eV": -0.07, "rates": {"100 °C": {"prefactor_THz": 22.0, "log10_of_the_rate_per_second": {"r²SCAN": -0.6, "HSE06": -2.0, "DD-PBE0": -3.1, "HISS": -5.0}, "range_in_decades": 4.4, "H's_rate_over_D's": 1.4}, "250 °C": {"prefactor_THz": 13.0, "log10_of_the_rate_per_second": {"r²SCAN": 3.2, "HSE06": 2.1, "DD-PBE0": 1.4, "HISS": 0.0}, "range_in_decades": 3.2, "H's_rate_over_D's": 1.3}, "400 °C": {"prefactor_THz": 10.0, "log10_of_the_rate_per_second": {"r²SCAN": 5.3, "HSE06": 4.5, "DD-PBE0": 3.9, "HISS": 2.8}, "range_in_decades": 2.5, "H's_rate_over_D's": 1.2}}}, {"hop": "H moves among the metals", "saddles_on_the_way": 1, "H_moves_Å": [2.5], "film's_change": {"furthest_move": "O by 2.21 Å", "move_over_0.5_Å": "7 O and 2 In", "bonds_broken": "1 In–O, 1 Ga–O and 1 Zn–O", "bonds_made": "3 Ga–O and 1 Zn–O"}, "saddle": {"its_unstable_mode_moves_most": "H", "hydrogen": [{"nearest_O_Å": 2.296, "its_metals": "In at 1.77 Å (4 O), Zn at 2.16 Å (4 O)", "Bader_charge_e": -0.4}], "atoms_within_3.5_Å_of_the_moving_H_xyz": "H 0.00 0.00 0.00; In 1.15 1.17 0.68; Zn 0.55 -0.62 -2.00; O 1.59 -1.54 -0.59; O -1.87 1.33 -0.24; In -1.87 0.84 1.85; O -1.28 -1.52 -1.95; O 0.08 1.31 2.49; O -2.48 -1.07 1.19; Ga 0.83 -2.80 0.60; Ga -2.57 -1.41 -0.58; O 0.07 1.17 -2.77; O 2.63 1.00 -1.11; In -0.84 2.55 -1.49; O 0.85 2.99 -0.36; O 2.96 0.25 1.41; Ga 3.44 -0.45 -0.31", "imaginary_wavenumber_cm⁻¹": 97}, "end": {"hydrogen_is": "H on metal", "hydrogen": [{"nearest_O_Å": 2.448, "its_metals": "In at 1.95 Å (5 O), In at 2.05 Å (5 O)", "Bader_charge_e": -0.49}]}, "end_over_the_start_eV": {"r²SCAN": 1.14, "HSE06": 1.2, "DD-PBE0": 1.25, "HISS": 1.4}, "barrier_eV": {"r²SCAN": 1.34, "HSE06": 1.33, "DD-PBE0": 1.4, "HISS": 1.55}, "barrier's_range_across_methods": {"eV": 0.22, "percent_of_their_mean": 15}, "zero-point_change_eV": -0.05, "rates": {"100 °C": {"prefactor_THz": 15.0, "log10_of_the_rate_per_second": {"r²SCAN": -4.9, "HSE06": -4.8, "DD-PBE0": -5.7, "HISS": -7.7}, "range_in_decades": 2.9, "H's_rate_over_D's": 1.3}, "250 °C": {"prefactor_THz": 11.0, "log10_of_the_rate_per_second": {"r²SCAN": 0.1, "HSE06": 0.2, "DD-PBE0": -0.4, "HISS": -1.9}, "range_in_decades": 2.1, "H's_rate_over_D's": 1.2}, "400 °C": {"prefactor_THz": 9.7, "log10_of_the_rate_per_second": {"r²SCAN": 2.9, "HSE06": 3.0, "DD-PBE0": 2.5, "HISS": 1.4}, "range_in_decades": 1.6, "H's_rate_over_D's": 1.2}}}], "notes": ["At the start, relaxing in HSE06 led to another structure, with a move of 1.1 Å, so that has no value."]}], "note_on_the_runs": "A run of rough relaxations has up to four, with the time of all and the steps of the longest.", "run_times": ["rough r²SCAN relaxations of a search, in our DFT code, 10 runs (169 atoms): 76 to 718 s each on 8 vCPUs (AMD EPYC).", "rough r²SCAN bands, with their saddles and descents, in our DFT code, 49 runs (169 atoms): 170 to 2,313 s each on 8 vCPUs (AMD EPYC).", "r²SCAN saddle search and single point, in our DFT code, 6 runs (169 atoms): 339 to 453 s each on 8 vCPUs (AMD EPYC).", "single points in HSE06, DD-PBE0, HISS, with the search for lower states, in our DFT code, 9 runs (169 atoms): 42 to 60 s each on one H200.", "HSE06 saddle search and single point, in our DFT code, 5 runs (169 atoms): 38 to 58 s each on one H200.", "r²SCAN relaxation and single point, in our DFT code, 5 runs (169 atoms): 290 to 373 s each on 8 vCPUs (AMD EPYC).", "HSE06 relaxation and single point, in our DFT code, 4 runs (169 atoms): 25 to 33 s each on one H200.", "the whole cell's rough r²SCAN force constants, by finite differences, in our DFT code, 7 runs (169 atoms): 204 to 243 s each on one H200.", "single points in HSE06, DD-PBE0, HISS, with the search for lower states, in our DFT code (169 atoms): 46 s on one H100.", "HSE06 relaxation and single point, in our DFT code (169 atoms): 23 s on one H100."]}